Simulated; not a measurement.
{"material": "amorphous Mg₂Y₂O₅ on monolayer WSe₂", "family": "amorphous insulators on monolayer channels", "design": {"channel": "WSe2", "host": "Mg", "guest": "Y", "share": 0.5, "nitrogen": 0}, "what": "one cell of amorphous Mg₂Y₂O₅", "formula": "Mg24Y24O60", "method": "Quenched from the melt with the learned potential PET-MAD, which also gave the vibrations, and relaxed with its cell in r²SCAN (our DFT code). The gap with vibrations is from one snapshot, so its difference from the gap at rest is noisy. A gap is at Γ. It passes over one filled level for every 20 anions, and up to as many empty ones that are spread over fewer than ten atoms. The optical permittivity is from r²SCAN in VASP.", "check_against_measurements": {"summary": "This method failed its check, against 20 barriers for holes by photoemission on MoS₂ and WS₂ of one or more layers. A change of insulator was 1.31 eV off (root mean square), where 0.5 was allowed and predicting no change gives 1.28. The values were 1.0 eV off, and the worst, one each of TiO₂ and ZnO, 2.5 eV. Three changes of channel on silica were 0.95 eV off, against 0.57. Six conduction edges by internal photoemission were from 0.4 eV too low to 1.4 eV too high. These figures are from before hydrogen was tethered to the anions in the melt. The channel's gap, which the barrier for electrons subtracts, is unchecked, as are the density, the permittivity and the bonds.", "properties": {}}, "caveats": ["By our own rule, a cell is partly crystallised if its cations' strongest Bragg peak is over half a perfect crystal's. Glassy ones have 0.15 to 0.4 of it, and some lie between.", "The hybrid's gaps of these glasses can miss those of real films by about 2 eV either way. Silica's is 9.9 eV against a measured 8.9 (Afanas'ev and Stesmans, 2000)."], "quench_ps": 13.8, "partly_crystallised": false, "density_g_cm3": 4.121, "optical_permittivity_zz": 3.392, "gap_ev": {"r2scan": 3.631, "hse06": 4.584, "dielectric_dependent_pbe0": 5.715, "dielectric_dependent_pbe0_with_vibrations": 5.48}, "cations": {"Mg": {"anions_around": 4.583, "median_bond_angstrom": 2.028}, "Y": {"anions_around": 6.042, "median_bond_angstrom": 2.267}}, "largest_force_left_ev_angstrom": 0.029, "structure_from_learned_potential": {"lattice_angstrom": [[11.411, 0.0, 0.0], [0.0, 11.411, 0.0], [0.0, 0.0, 11.411]], "sites_fractional": [["Y", 0.245, 0.7898, 0.4458], ["Mg", 0.5764, 0.0781, 0.6087], ["Y", 0.1818, 0.6313, 0.7082], ["O", 0.3528, 0.0394, 0.2056], ["Mg", 0.7883, 0.3312, 0.0611], ["O", 0.283, 0.0102, 0.961], ["Mg", 0.6158, 0.604, 0.7469], ["Y", 0.1615, 0.8754, 0.8851], ["O", 0.7831, 0.3657, 0.2291], ["O", 0.1309, 0.384, 0.3261], ["O", 0.306, 0.7665, 0.7983], ["Y", 0.9176, 0.1598, 0.8715], ["O", 0.5799, 0.6729, 0.5915], ["O", 0.4318, 0.8383, 0.4719], ["O", 0.0645, 0.7089, 0.4722], ["O", 0.7775, 0.0517, 0.9605], ["Y", 0.9, 0.7477, 0.8097], ["Y", 0.4629, 0.7119, 0.2126], ["Mg", 0.711, 0.7998, 0.6319], ["Y", 0.9681, 0.452, 0.1911], ["Mg", 0.2074, 0.3975, 0.4942], ["Mg", 0.7076, 0.3468, 0.6119], ["O", 0.582, 0.1433, 0.2812], ["O", 0.7648, 0.297, 0.8857], ["Y", 0.8982, 0.9262, 0.0556], ["O", 0.3508, 0.9979, 0.6829], ["O", 0.2771, 0.2768, 0.0618], ["Mg", 0.5815, 0.7601, 0.4376], ["Mg", 0.0778, 0.2223, 0.3842], ["O", 0.9578, 0.1405, 0.6895], ["O", 0.8507, 0.4996, 0.0332], ["O", 0.9071, 0.912, 0.4473], ["O", 0.7707, 0.5937, 0.8221], ["O", 0.7704, 0.8137, 0.9654], ["O", 0.2421, 0.9818, 0.4346], ["Y", 0.7481, 0.2271, 0.3519], ["O", 0.4326, 0.3557, 0.2461], ["Mg", 0.6466, 0.1571, 0.9322], ["O", 0.4433, 0.1409, 0.506], ["Mg", 0.6887, 0.9285, 0.8508], ["Y", 0.9397, 0.732, 0.3272], ["O", 0.5539, 0.5477, 0.9229], ["O", 0.2823, 0.7959, 0.2594], ["Y", 0.698, 0.5371, 0.327], ["O", 0.653, 0.9317, 0.52], ["Y", 0.4507, 0.9978, 0.3716], ["Mg", 0.2749, 0.0985, 0.5591], ["O", 0.5337, 0.0577, 0.0304], ["O", 0.9159, 0.1604, 0.4097], ["O", 0.579, 0.4227, 0.7081], ["O", 0.4748, 0.7909, 0.0417], ["Mg", 0.5197, 0.4609, 0.0969], ["Y", 0.8995, 0.4497, 0.8422], ["O", 0.6217, 0.5817, 0.1608], ["O", 0.0982, 0.1133, 0.2544], ["O", 0.1629, 0.2342, 0.534], ["O", 0.0274, 0.6406, 0.1793], ["O", 0.1068, 0.4718, 0.6073], ["O", 0.6566, 0.3833, 0.4437], ["O", 0.9548, 0.2605, 0.0665], ["Y", 0.7085, 0.6402, 0.0027], ["Mg", 0.6409, 0.0041, 0.1632], ["Y", 0.4339, 0.818, 0.6687], ["O", 0.8955, 0.5382, 0.3584], ["Mg", 0.0666, 0.6256, 0.0016], ["Mg", 0.6154, 0.3935, 0.8727], ["Mg", 0.0365, 0.2908, 0.6529], ["O", 0.003, 0.7923, 0.9677], ["O", 0.0469, 0.3122, 0.8286], ["O", 0.5871, 0.0801, 0.7846], ["O", 0.126, 0.4648, 0.0533], ["O", 0.378, 0.5597, 0.1137], ["O", 0.3157, 0.6688, 0.5764], ["Mg", 0.9576, 0.0174, 0.3132], ["Y", 0.4837, 0.3079, 0.4232], ["Mg", 0.9779, 0.8183, 0.5763], ["Y", 0.3976, 0.0953, 0.8331], ["O", 0.7454, 0.7291, 0.363], ["O", 0.2132, 0.7279, 0.0091], ["O", 0.578, 0.309, 0.0234], ["Y", 0.2596, 0.4307, 0.1861], ["O", 0.0321, 0.5858, 0.835], ["O", 0.595, 0.798, 0.7757], ["O", 0.5745, 0.8809, 0.2736], ["O", 0.0338, 0.0337, 0.9619], ["O", 0.7019, 0.1821, 0.5527], ["Mg", 0.4045, 0.4005, 0.707], ["Mg", 0.4025, 0.9428, 0.0639], ["Mg", 0.1474, 0.7631, 0.1598], ["Y", 0.381, 0.6585, 0.9393], ["O", 0.0728, 0.8073, 0.7186], ["O", 0.5141, 0.6118, 0.3693], ["O", 0.8177, 0.9114, 0.7204], ["O", 0.8598, 0.6985, 0.6158], ["O", 0.8031, 0.9908, 0.2276], ["O", 0.3762, 0.4205, 0.5327], ["Mg", 0.7373, 0.9017, 0.3644], ["Mg", 0.45, 0.5791, 0.521], ["O", 0.043, 0.8855, 0.2251], ["O", 0.3074, 0.5143, 0.8071], ["Mg", 0.2026, 0.9782, 0.2688], ["Y", 0.8437, 0.053, 0.578], ["Y", 0.9419, 0.5428, 0.5432], ["Y", 0.21, 0.3759, 0.8957], ["Y", 0.1172, 0.161, 0.0774], ["Y", 0.4479, 0.1977, 0.1351], ["O", 0.3417, 0.2688, 0.7944], ["O", 0.8704, 0.3972, 0.647]]}, "structure_after_r2scan": {"lattice_angstrom": [[11.325, 0.207, 0.114], [0.207, 11.373, -0.133], [0.114, -0.133, 11.51]], "sites_fractional": [["Y", 0.2441, 0.7913, 0.4525], ["Mg", 0.5612, 0.0767, 0.6085], ["Y", 0.183, 0.6296, 0.7079], ["O", 0.3475, 0.0362, 0.2022], ["Mg", 0.8024, 0.3371, 0.0568], ["O", 0.2842, 0.0096, 0.9613], ["Mg", 0.6184, 0.6, 0.7455], ["Y", 0.1603, 0.8734, 0.8885], ["O", 0.7886, 0.3599, 0.2239], ["O", 0.1357, 0.3802, 0.3264], ["O", 0.3101, 0.7662, 0.801], ["Y", 0.9246, 0.1611, 0.8747], ["O", 0.5812, 0.6702, 0.5934], ["O", 0.4304, 0.8385, 0.4715], ["O", 0.0654, 0.7099, 0.4734], ["O", 0.783, 0.0606, 0.9658], ["Y", 0.8986, 0.7503, 0.814], ["Y", 0.4647, 0.7093, 0.2156], ["Mg", 0.7108, 0.801, 0.6358], ["Y", 0.9723, 0.4532, 0.1857], ["Mg", 0.2105, 0.3929, 0.4947], ["Mg", 0.7073, 0.3467, 0.6018], ["O", 0.5752, 0.1452, 0.2789], ["O", 0.767, 0.303, 0.8899], ["Y", 0.898, 0.9318, 0.0602], ["O", 0.3698, 0.0061, 0.6794], ["O", 0.2768, 0.275, 0.0599], ["Mg", 0.5839, 0.7578, 0.4419], ["Mg", 0.0782, 0.2216, 0.3843], ["O", 0.95, 0.1395, 0.6901], ["O", 0.8544, 0.5051, 0.0327], ["O", 0.9016, 0.9127, 0.4512], ["O", 0.77, 0.6028, 0.8248], ["O", 0.766, 0.8244, 0.9714], ["O", 0.2364, 0.9841, 0.4377], ["Y", 0.7534, 0.2192, 0.3412], ["O", 0.4333, 0.3577, 0.2435], ["Mg", 0.6482, 0.1615, 0.9352], ["O", 0.4349, 0.1422, 0.4986], ["Mg", 0.6879, 0.9352, 0.8524], ["Y", 0.9416, 0.7309, 0.3315], ["O", 0.5535, 0.5491, 0.9162], ["O", 0.2822, 0.7947, 0.2657], ["Y", 0.7026, 0.5339, 0.3217], ["O", 0.6474, 0.9274, 0.5243], ["Y", 0.4431, 0.9952, 0.3693], ["Mg", 0.2746, 0.1018, 0.5617], ["O", 0.5366, 0.0519, 0.0282], ["O", 0.9162, 0.1628, 0.4182], ["O", 0.58, 0.4211, 0.7059], ["O", 0.484, 0.78, 0.0423], ["Mg", 0.5185, 0.4548, 0.1043], ["Y", 0.8973, 0.4543, 0.8385], ["O", 0.6229, 0.5759, 0.1575], ["O", 0.0936, 0.1104, 0.2536], ["O", 0.1588, 0.2343, 0.534], ["O", 0.0331, 0.6393, 0.1828], ["O", 0.1092, 0.4768, 0.6059], ["O", 0.6606, 0.3838, 0.4356], ["O", 0.9697, 0.2625, 0.0587], ["Y", 0.6916, 0.654, 0.0001], ["Mg", 0.6391, 0.0049, 0.1656], ["Y", 0.4363, 0.8169, 0.6694], ["O", 0.8989, 0.5366, 0.3558], ["Mg", 0.0632, 0.6284, 0.0032], ["Mg", 0.6092, 0.3899, 0.8702], ["Mg", 0.0284, 0.286, 0.6491], ["O", 0.9995, 0.794, 0.9688], ["O", 0.0455, 0.3126, 0.8204], ["O", 0.5929, 0.0878, 0.7858], ["O", 0.1291, 0.4685, 0.051], ["O", 0.3766, 0.561, 0.1166], ["O", 0.3186, 0.6698, 0.5778], ["Mg", 0.9577, 0.0164, 0.3214], ["Y", 0.4913, 0.3006, 0.4166], ["Mg", 0.9727, 0.8196, 0.5828], ["Y", 0.4023, 0.0969, 0.8379], ["O", 0.7459, 0.7303, 0.3595], ["O", 0.2119, 0.7317, 0.0122], ["O", 0.5614, 0.3049, 0.0145], ["Y", 0.2582, 0.4328, 0.1848], ["O", 0.0331, 0.5856, 0.8369], ["O", 0.596, 0.8056, 0.7765], ["O", 0.5751, 0.8823, 0.2702], ["O", 0.0369, 0.0297, 0.9635], ["O", 0.6859, 0.1812, 0.5429], ["Mg", 0.4045, 0.3968, 0.7037], ["Mg", 0.4072, 0.9374, 0.0599], ["Mg", 0.1514, 0.7585, 0.1661], ["Y", 0.3782, 0.653, 0.9407], ["O", 0.0734, 0.8062, 0.7208], ["O", 0.5181, 0.6115, 0.3699], ["O", 0.8196, 0.9122, 0.7194], ["O", 0.8602, 0.6963, 0.6184], ["O", 0.7989, 0.0062, 0.2383], ["O", 0.3798, 0.4169, 0.531], ["Mg", 0.7328, 0.9042, 0.3672], ["Mg", 0.4547, 0.5738, 0.5204], ["O", 0.0401, 0.883, 0.2293], ["O", 0.3059, 0.5117, 0.8085], ["Mg", 0.2, 0.9732, 0.2724], ["Y", 0.8332, 0.0564, 0.5813], ["Y", 0.9434, 0.5407, 0.5397], ["Y", 0.2044, 0.3756, 0.8934], ["Y", 0.1302, 0.1494, 0.078], ["Y", 0.4441, 0.1953, 0.1344], ["O", 0.3419, 0.2664, 0.7903], ["O", 0.869, 0.3975, 0.6413]]}, "run_times": ["r²SCAN and HSE06 on the channel in our DFT code, 2 runs (3 to 12 atoms): 24 to 45 s each on 16 vCPUs (AMD EPYC, Intel Xeon).", "melt, quench and vibrations of the glass with PET-MAD, 6 runs (108 atoms): 1,428 to 1,977 s each on 4 vCPUs (AMD EPYC).", "r²SCAN relaxation of the glass in our DFT code, 6 runs (108 atoms): 84 to 479 s each on 16 vCPUs (AMD EPYC, Intel Xeon).", "levels of the glass in our DFT code, once with HSE06 and twice with dielectric-dependent PBE0, 6 runs (108 atoms): 195 to 563 s each on 16 vCPUs (AMD EPYC, Intel Xeon).", "melt and quench of the film with PET-MAD, 16 runs (147 atoms): 1,345 to 2,905 s each on 4 vCPUs (AMD EPYC, Intel Xeon).", "relaxation of the sheet on the film with PET-MAD and D3, 16 runs (183 atoms): 555 to 850 s each on 4 vCPUs (AMD EPYC).", "r²SCAN+rVV10 relaxation of the stack in our DFT code, 16 runs (183 atoms): 96 to 164 s each on 16 vCPUs (AMD EPYC, Intel Xeon)."]}